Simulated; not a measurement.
{"formula": "(C10H10N2I)(PF6)", "space_group": "C2/m", "property": "phonon spectrum", "method": {"name": "harmonic phonons by finite displacements in r²SCAN+rVV10", "program": "Our DFT code for the forces and phonopy 4.13 for the interpolation, with our own scripts for the force constants and sums", "known_error": "In our tests of r²SCAN, 11 of 136 crystals with a measured structure had an imaginary mode, and in 7 crystals whose lowest mode was at 20i to 73i cm⁻¹, VASP's lay within 9 cm⁻¹ of it."}, "notes": ["The LO–TO splitting is from Born charges and ε∞ found by perturbation theory in our DFT code with r²SCAN.", "The zone's boundary is listed only where a wave doubles the cell.", "The low modes, which move whole molecules or free atoms against one another, weren't tested against measurement.", "A negative frequency is an imaginary one.", "Wavevectors q are in the reciprocal axes of the conventional cell.", "The values leave out spin–orbit coupling.", "The remaining notes are on the crystal's structure and ground state.", "In a crystal of molecules, the gap in r²SCAN+rVV10 was typically 35 to 45% narrower than by G₀W₀ in our tests.", "With spin–orbit coupling a gap in r²SCAN+rVV10 is usually too narrow, so it needn't be nearer the real one than the gap without."], "caution": "Some of these results are doubtful; see the notes after them.", "values": {"has_imaginary_modes": null, "highest_frequency_cm-1": 3233, "optical_frequencies_at_gamma_cm-1": [-2, 45, 48, 53, 58, 69, 81, 92, 102, 102, 111, 128, 161, 166, 180, 189, 212, 256, 300, 311, 311, 393, 401, 425, 449, 460, 462, 468, 544, 545, 551, 554, 555, 647, 650, 656, 659, 703, 705, 724, 768, 770, 811, 814, 822, 889, 893, 964, 973, 1000, 1003, 1028, 1030, 1034, 1037, 1050, 1056, 1083, 1086, 1098, 1107, 1179, 1189, 1222, 1229, 1329, 1329, 1374, 1377, 1481, 1484, 1504, 1507, 1605, 1605, 1630, 1631, 3193, 3194, 3200, 3201, 3215, 3217, 3226, 3229, 3232, 3233], "frequencies_at_zone_boundary_cm-1": {"q = (0, 0, 1/2)": [-12, 16, 31, 36, 40, 49, 62, 64, 69, 85, 88, 90, 99, 120, 128, 162, 166, 180, 189, 212, 257, 300, 311, 311, 392, 400, 424, 449, 460, 462, 468, 546, 547, 552, 554, 554, 648, 650, 656, 656, 702, 704, 724, 764, 776, 813, 816, 861, 888, 892, 967, 968, 1000, 1002, 1030, 1030, 1034, 1038, 1050, 1057, 1083, 1086, 1098, 1105, 1176, 1189, 1223, 1234, 1328, 1329, 1375, 1377, 1480, 1486, 1504, 1507, 1605, 1605, 1630, 1632, 3193, 3194, 3200, 3201, 3215, 3218, 3226, 3229, 3232, 3233], "q = (1, 0, 0)": [-9, 26, 32, 36, 51, 52, 53, 64, 64, 65, 71, 91, 103, 108, 147, 160, 167, 188, 195, 216, 258, 300, 311, 312, 391, 402, 426, 447, 460, 462, 469, 544, 545, 553, 554, 556, 648, 650, 656, 658, 701, 706, 724, 765, 767, 822, 829, 835, 887, 891, 963, 966, 999, 1004, 1030, 1031, 1034, 1035, 1049, 1055, 1082, 1088, 1098, 1107, 1178, 1191, 1224, 1226, 1328, 1331, 1375, 1376, 1481, 1484, 1504, 1508, 1605, 1606, 1630, 1631, 3193, 3193, 3200, 3201, 3215, 3217, 3226, 3229, 3233, 3233], "q = (1, 0, 1/2)": [-7, 18, 32, 39, 39, 43, 53, 56, 68, 71, 90, 91, 98, 112, 151, 160, 162, 187, 197, 217, 258, 300, 311, 312, 392, 400, 427, 446, 460, 462, 469, 544, 544, 553, 554, 554, 648, 650, 654, 658, 701, 708, 724, 768, 770, 811, 819, 831, 887, 902, 965, 966, 1000, 1001, 1028, 1031, 1035, 1037, 1049, 1056, 1083, 1087, 1099, 1105, 1177, 1187, 1229, 1229, 1328, 1331, 1375, 1376, 1480, 1484, 1504, 1508, 1605, 1606, 1630, 1633, 3193, 3194, 3200, 3201, 3215, 3217, 3227, 3229, 3233, 3233], "q = (1/2, 1/2, 1/2)": [2, 22, 32, 36, 45, 57, 60, 69, 75, 85, 89, 94, 100, 126, 130, 156, 163, 186, 186, 211, 257, 300, 311, 312, 395, 397, 425, 449, 460, 462, 469, 544, 547, 552, 553, 558, 645, 652, 656, 656, 703, 708, 724, 770, 772, 817, 820, 828, 893, 894, 967, 968, 1000, 1001, 1029, 1031, 1035, 1036, 1051, 1054, 1083, 1086, 1102, 1102, 1176, 1187, 1226, 1230, 1328, 1330, 1374, 1377, 1482, 1483, 1504, 1507, 1604, 1606, 1630, 1631, 3193, 3193, 3200, 3201, 3215, 3217, 3226, 3229, 3232, 3233], "q = (1/2, 1/2, 0)": [4, 28, 33, 42, 45, 55, 56, 62, 72, 85, 87, 98, 99, 127, 128, 153, 163, 185, 188, 212, 256, 300, 311, 312, 397, 398, 424, 450, 461, 462, 469, 544, 547, 552, 553, 556, 646, 652, 657, 657, 705, 708, 724, 766, 771, 815, 820, 849, 891, 891, 967, 967, 1002, 1002, 1029, 1032, 1034, 1036, 1051, 1053, 1082, 1086, 1101, 1103, 1178, 1189, 1223, 1226, 1328, 1330, 1374, 1376, 1482, 1482, 1504, 1507, 1604, 1607, 1630, 1631, 3193, 3193, 3200, 3201, 3215, 3217, 3226, 3229, 3232, 3233]}, "dispersion_cm-1": {"(ζ, 0, 0)": {"ζ = 0": [-2, 0, 0, 0, 45, 48, 53, 58, 77, 81, 92, 102, 102, 111, 129, 161, 166, 189, 192, 212, 256, 300, 311, 311, 393, 401, 425, 449, 460, 462, 468, 545, 545, 553, 554, 555, 649, 650, 656, 659, 703, 705, 724, 768, 770, 811, 822, 836, 889, 893, 964, 973, 1000, 1003, 1028, 1032, 1034, 1037, 1050, 1056, 1084, 1086, 1098, 1107, 1179, 1189, 1223, 1229, 1329, 1329, 1374, 1377, 1481, 1484, 1504, 1507, 1605, 1605, 1631, 1631, 3193, 3194, 3201, 3201, 3215, 3217, 3227, 3229, 3232, 3233], "ζ = 1/2*": [-10, 16, 26, 37, 45, 48, 51, 64, 67, 74, 78, 99, 100, 108, 141, 163, 166, 188, 194, 213, 256, 300, 311, 311, 392, 402, 424, 449, 460, 462, 468, 545, 545, 553, 555, 555, 647, 652, 655, 659, 702, 705, 724, 765, 769, 819, 822, 835, 889, 892, 965, 968, 1000, 1004, 1029, 1033, 1034, 1035, 1051, 1054, 1083, 1087, 1102, 1103, 1179, 1190, 1224, 1227, 1328, 1330, 1374, 1376, 1482, 1483, 1505, 1507, 1604, 1607, 1630, 1631, 3193, 3194, 3200, 3201, 3215, 3217, 3227, 3229, 3233, 3233], "ζ = 7/12*": [-10, 18, 30, 36, 48, 49, 52, 60, 67, 70, 77, 98, 100, 108, 143, 162, 166, 188, 194, 214, 257, 300, 311, 311, 392, 402, 425, 449, 460, 462, 468, 545, 545, 553, 555, 555, 647, 651, 655, 659, 702, 705, 724, 765, 769, 821, 822, 835, 888, 892, 965, 967, 1000, 1004, 1029, 1033, 1034, 1035, 1051, 1054, 1083, 1087, 1101, 1104, 1179, 1190, 1224, 1227, 1328, 1331, 1374, 1376, 1482, 1483, 1504, 1507, 1604, 1607, 1630, 1631, 3193, 3194, 3200, 3201, 3215, 3217, 3226, 3229, 3233, 3233], "ζ = 1": [-9, 26, 32, 36, 51, 52, 53, 64, 64, 65, 71, 91, 103, 108, 147, 160, 167, 188, 195, 216, 258, 300, 311, 312, 391, 402, 426, 447, 460, 462, 469, 544, 545, 553, 554, 556, 648, 650, 656, 658, 701, 706, 724, 765, 767, 822, 829, 835, 887, 891, 963, 966, 999, 1004, 1030, 1031, 1034, 1035, 1049, 1055, 1082, 1088, 1098, 1107, 1178, 1191, 1224, 1226, 1328, 1331, 1375, 1376, 1481, 1484, 1504, 1508, 1605, 1606, 1630, 1631, 3193, 3193, 3200, 3201, 3215, 3217, 3226, 3229, 3233, 3233]}, "(0, ζ, 0)": {"ζ = 0": [-2, 0, 0, 0, 45, 53, 53, 58, 69, 81, 95, 102, 102, 112, 129, 161, 166, 180, 189, 212, 256, 300, 311, 311, 393, 401, 425, 451, 460, 462, 468, 544, 548, 551, 554, 555, 647, 650, 656, 659, 705, 712, 724, 768, 770, 814, 822, 842, 889, 895, 964, 973, 1000, 1003, 1028, 1030, 1034, 1037, 1050, 1056, 1083, 1086, 1098, 1107, 1179, 1189, 1222, 1229, 1329, 1329, 1374, 1377, 1481, 1484, 1504, 1507, 1605, 1605, 1630, 1631, 3193, 3193, 3201, 3201, 3215, 3217, 3226, 3229, 3232, 3233], "ζ = 1/2*": [4, 23, 29, 45, 47, 51, 56, 63, 77, 79, 93, 95, 103, 125, 130, 151, 160, 185, 186, 213, 257, 300, 311, 312, 396, 398, 426, 449, 460, 462, 469, 544, 547, 552, 554, 556, 648, 650, 657, 657, 703, 709, 724, 766, 770, 816, 822, 849, 889, 892, 964, 970, 1002, 1002, 1029, 1031, 1034, 1036, 1049, 1056, 1082, 1087, 1098, 1106, 1178, 1190, 1223, 1227, 1328, 1329, 1374, 1376, 1481, 1484, 1504, 1507, 1605, 1605, 1630, 1630, 3193, 3193, 3200, 3201, 3215, 3217, 3226, 3229, 3232, 3233], "ζ = 1": [-9, 26, 32, 36, 51, 52, 53, 64, 64, 65, 71, 91, 103, 108, 147, 160, 167, 188, 195, 216, 258, 300, 311, 312, 391, 402, 426, 447, 460, 462, 469, 544, 545, 553, 554, 556, 648, 650, 656, 658, 701, 706, 724, 765, 767, 822, 829, 835, 887, 891, 963, 966, 999, 1004, 1030, 1031, 1034, 1035, 1049, 1055, 1082, 1088, 1098, 1107, 1178, 1191, 1224, 1226, 1328, 1331, 1375, 1376, 1481, 1484, 1504, 1508, 1605, 1606, 1630, 1631, 3193, 3193, 3200, 3201, 3215, 3217, 3226, 3229, 3233, 3233]}, "(0, 0, ζ)": {"ζ = 0": [-2, 0, 0, 0, 45, 48, 54, 58, 69, 81, 92, 102, 111, 112, 129, 161, 166, 180, 189, 212, 256, 300, 311, 311, 393, 401, 425, 449, 460, 462, 468, 545, 547, 552, 554, 555, 647, 650, 656, 659, 703, 705, 724, 768, 770, 811, 816, 861, 889, 893, 964, 973, 1000, 1003, 1028, 1031, 1034, 1037, 1050, 1056, 1083, 1086, 1098, 1107, 1179, 1189, 1222, 1229, 1329, 1329, 1374, 1377, 1481, 1487, 1504, 1507, 1605, 1605, 1630, 1631, 3193, 3193, 3201, 3201, 3215, 3217, 3226, 3229, 3232, 3233], "ζ = 1/4*": [-8, 9, 22, 28, 36, 55, 58, 60, 64, 83, 89, 99, 105, 116, 128, 161, 166, 180, 189, 212, 256, 300, 311, 311, 392, 401, 425, 449, 460, 462, 468, 546, 547, 552, 554, 554, 648, 650, 655, 657, 703, 704, 724, 766, 773, 812, 816, 861, 888, 892, 965, 971, 1000, 1003, 1029, 1030, 1034, 1037, 1050, 1056, 1083, 1086, 1098, 1106, 1177, 1189, 1223, 1232, 1328, 1329, 1374, 1377, 1481, 1487, 1504, 1507, 1605, 1605, 1630, 1631, 3193, 3194, 3200, 3201, 3215, 3217, 3226, 3229, 3232, 3233], "ζ = 1/2": [-12, 16, 31, 36, 40, 49, 62, 64, 69, 85, 88, 90, 99, 120, 128, 162, 166, 180, 189, 212, 257, 300, 311, 311, 392, 400, 424, 449, 460, 462, 468, 546, 547, 552, 554, 554, 648, 650, 656, 656, 702, 704, 724, 764, 776, 813, 816, 861, 888, 892, 967, 968, 1000, 1002, 1030, 1030, 1034, 1038, 1050, 1057, 1083, 1086, 1098, 1105, 1176, 1189, 1223, 1234, 1328, 1329, 1375, 1377, 1480, 1486, 1504, 1507, 1605, 1605, 1630, 1632, 3193, 3194, 3200, 3201, 3215, 3218, 3226, 3229, 3232, 3233]}}, "density_of_states": {"bin_width_cm-1": 200, "percent_of_modes": [20, 7, 12, 10, 8, 15, 7, 4, 4, 0, 0, 0, 0, 0, 0, 2, 9], "percent_imaginary": 1.0}, "mean_frequency_cm-1": null, "zero_point_energy_meV_per_atom": null, "vibrational_entropy_J_per_K_mol_atoms": null, "isochoric_heat_capacity_J_per_K_mol_atoms": null}, "structure": {"cell": {"a": 13.585, "b": 6.497, "c": 8.157, "beta": 105.55}, "sites": [["C", "4i", 0.17, 0, 0.4872], ["C", "4i", 0.1675, 0, 0.6565], ["C", "4i", 0.2636, 0, 0.4507], ["C", "4i", 0.2588, 0, 0.784], ["C", "4i", 0.3501, 0, 0.7391], ["H", "4i", 0.101, 0, 0.3835], ["H", "4i", 0.0956, 0, 0.6895], ["H", "4i", 0.2701, 0, 0.3213], ["H", "4i", 0.2596, 0, 0.9171], ["H", "4i", 0.4236, 0, 0.8322], ["P", "2a", 0, 0, 0], ["N", "4i", 0.3511, 0, 0.5754], ["I", "2d", 0, 0.5, 0.5], ["F", "4i", 0.1219, 0, 0.0883], ["F", "8j", 0.0153, 0.176, 0.8686]], "relaxed_in": "r²SCAN+rVV10", "starting_structure": "a measured one from the Crystallography Open Database"}, "ground_state": {"method": "r²SCAN+rVV10", "program": "our DFT code", "energy_above_hull_meV_per_atom": 203, "magnetic_order": "none"}, "notes_on_the_results": {"notes": ["The force constants are from frozen waves at 6 distinct wavevectors, on a superlattice that is at least 12 Å across. One more wave was calculated, where the interpolation was imaginary. 6 further waves were calculated apart, and the interpolation doesn't use them.", "It isn't settled whether any mode is imaginary. The lowest calculated mode is 12i cm⁻¹ at q = (0, 0, 1/2). That mode's stiffness is within the calculation's noise of zero. It has 85% of its kinetic energy on F. F moves furthest.", "The optical frequencies at Γ are without the shift of the longitudinal modes, which takes none above the highest.", "The sums over the modes don't count as values, since they need every mode to be real, which is in doubt. With every imaginary mode, which is 1.0% of all, taken as a real one of the same size, the sums over the zone give a mean frequency of 987 cm⁻¹, a zero-point energy of 183.5 meV per atom, and at 298 K an entropy of 14.2 and a heat capacity of 10.9 J/(K·mol of atoms). The lowest gap in the spectrum runs from 167 to 180 cm⁻¹.", "The dispersion's lines are in the reciprocal axes of the conventional cell, and run from Γ up to the wave that doubles the primitive cell. A point with * is interpolated, which is least sure for the lowest branches, and can make a real mode imaginary. At ζ = 0 the longitudinal modes have their shift for that direction. Here the interpolation may well make the lowest modes too soft.", "The remaining notes are on the crystal's structure and ground state.", "Its volume ends 7% smaller than in the measured structure from which it began. The calculation leaves out thermal and zero-point expansion."]}, "run_times": {"this_property": ["Our DFT code, r²SCAN+rVV10 single point, 596 runs: from 7 s (30 atoms, 36 k-points) to 2.0 min (120 atoms, 12 k-points) on 16 vCPUs, summing to 5.2 h.", "Our DFT code, r²SCAN+rVV10 single point (30 atoms, 30 k-points): 31 s on 4 vCPUs (Intel Xeon).", "Our DFT code, r²SCAN DFPT permittivity and Born charges with their ground state (30 atoms, 30 k-points, further k-points of its own for the field's response): 23 s on 16 vCPUs (Intel Xeon).", "phonopy, phonon spectrum and thermal properties from given force constants (30 atoms): 17 s on 4 vCPUs (AMD EPYC).", "phonopy, phonon density of states from given force constants (30 atoms): 6 s on 4 vCPUs (AMD EPYC).", "phonopy, phonon dispersion from given force constants (30 atoms): 2 s on 4 vCPUs (AMD EPYC).", "Together these used 83 vCPU-hours."]}}